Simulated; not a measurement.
{"formula": "Cd3MnS4", "space_group": "P-43m", "property": "altermagnetism and spin splitting", "method": {"name": "r²SCAN+rVV10", "program": "dft", "known_error": "Its classing of a given order agreed with a second analysis for all 137 antiferromagnets in our tests, so it is as sure as the calculated order and structure."}, "notes": ["The remaining notes are on the crystal's structure and ground state.", "Without a U, the gap in r²SCAN+rVV10 of a compound with moments on an open d shell can be several times too narrow.", "r²SCAN+rVV10 can choose the wrong magnetic order, or give one to a crystal that really has none."], "values": {"is_altermagnet": false, "largest_spin_moment_within_a_sphere_μB": 4.2}, "structure": {"cell": {"a": 5.778}, "sites": [["Cd", "3c", 0, 0.5, 0.5], ["Mn", "1a", 0, 0, 0], ["S", "4e", 0.2413, 0.2413, 0.2413]], "relaxed_in": "r²SCAN+rVV10", "starting_structure": "a calculated one, made by putting other elements into a structure from the Materials Project or the Crystallography Open Database and relaxing it with the learned potential PET-OMat"}, "ground_state": {"method": "r²SCAN+rVV10", "program": "dft", "energy_above_hull_meV_per_atom": 13, "magnetic_order": "antiferromagnetic"}, "notes_on_the_results": {"notes": ["In the calculated order, spins are opposed in 2/3 of the Mn–Mn pairs at 5.78 Å and in 2/3 at 8.17 Å. The real crystal's pattern can be another.", "It isn't an altermagnet, since a translation takes one spin's atoms to the other's, which makes the two spins' bands the same at every k-point. None of the orders that were searched is one."]}}